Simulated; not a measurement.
{"material": "amorphous Zr₇₃Si₂₇ oxide", "nominal_atomic_percent": {"O": 66.67, "Si": 9.0, "Zr": 24.33}, "how_its_cells_were_made": "The learned potential PET-MAD-S 1.6 cooled 6 melts of about 100 atoms (starting temperature 3800 to 4100 K) at 83 to 91 K/ps, with its pressure corrected to DFT's, to 45% of their starting temperature, and then to 300 K in a few ps. VASP, in r²SCAN+rVV10 without spin, then relaxed each glass's atoms and volume at 0 K. Springs kept the hot anions from pairing. So fast a quench leaves more disorder than a real glass has, and the composition may really crystallise or unmix.", "cell": "Number 5 of 6. One cell's values scatter about the glass's.", "atoms_in_the_cell": {"O": 66, "Si": 9, "Zr": 24}, "structure": {"method": "A learned potential's quench, last relaxed in r²SCAN+rVV10 by our DFT code.", "cubic_cell_side_angstrom": 10.648, "positions_angstrom": {"O": [[4.73, 10.63, 9.5], [3.82, 6.81, 4.63], [1.83, 7.56, 3.23], [7.46, 1.35, 3.27], [0.68, 3.7, 10.57], [7.21, 9.28, 7.91], [1.04, 7.35, 6.56], [8.56, 9.15, 10.17], [3.6, 3.95, 9.84], [4.16, 3.75, 7.37], [6.65, 1.33, 8.46], [9.56, 8.66, 7.14], [5.97, 5.73, 0.68], [2.48, 5.67, 8.16], [2.57, 10.22, 2.49], [5.77, 6.6, 3.18], [4.76, 9.45, 6.88], [1.27, 9.99, 7.29], [3.42, 2.35, 5.24], [6.02, 8.19, 9.92], [5.13, 5.81, 8.75], [9.76, 5.03, 5.91], [10.19, 1.68, 1.27], [3.79, 3.57, 3.05], [7.53, 4.0, 7.88], [9.98, 2.9, 8.4], [0.98, 4.72, 3.06], [8.68, 4.68, 2.01], [4.33, 8.58, 1.63], [3.83, 8.0, 8.79], [0.79, 1.16, 4.0], [3.33, 10.24, 4.92], [9.12, 10.07, 3.15], [7.89, 5.71, 4.24], [9.7, 6.92, 2.95], [8.4, 6.44, 0.04], [5.63, 1.04, 5.55], [6.0, 10.4, 1.13], [9.24, 0.31, 8.36], [3.61, 5.63, 1.5], [6.1, 6.79, 6.03], [7.65, 6.55, 8.09], [10.1, 1.69, 6.27], [6.05, 3.44, 10.07], [5.6, 9.3, 4.31], [10.28, 5.47, 8.81], [2.17, 1.97, 1.48], [8.67, 3.8, 10.36], [0.2, 9.3, 4.97], [2.46, 9.82, 10.29], [8.21, 0.12, 5.95], [8.06, 0.94, 0.28], [0.33, 9.26, 1.09], [7.53, 3.02, 5.56], [1.59, 3.27, 7.12], [5.54, 4.61, 5.01], [2.25, 7.32, 0.31], [7.54, 8.36, 2.05], [6.35, 3.38, 2.28], [0.79, 1.19, 9.86], [4.67, 1.06, 2.95], [4.4, 1.93, 0.36], [9.42, 2.89, 3.49], [2.97, 1.25, 8.1], [2.39, 4.83, 5.47], [0.37, 8.39, 9.39]], "Si": [[10.07, 4.03, 9.58], [4.89, 10.28, 5.45], [5.35, 6.22, 4.68], [1.39, 8.6, 10.62], [0.44, 8.82, 6.47], [3.78, 4.88, 8.56], [8.53, 9.92, 7.26], [0.91, 2.21, 0.55], [2.96, 3.5, 6.23]], "Zr": [[8.27, 2.73, 1.74], [7.55, 5.11, 6.11], [3.19, 9.85, 8.29], [0.81, 1.5, 7.75], [5.69, 2.57, 4.13], [2.72, 5.41, 3.32], [9.76, 4.88, 3.73], [8.18, 2.18, 7.31], [4.71, 3.92, 1.11], [4.79, 2.1, 9.05], [2.63, 1.46, 3.51], [6.78, 10.24, 9.89], [5.72, 7.77, 7.92], [9.5, 1.06, 4.4], [7.11, 5.08, 9.66], [6.95, 10.02, 2.87], [4.31, 7.2, 0.2], [10.62, 8.58, 3.06], [7.52, 6.43, 2.17], [3.48, 8.67, 3.49], [0.87, 5.42, 6.98], [9.79, 0.04, 10.57], [9.17, 7.44, 9.24], [3.97, 0.11, 1.04]]}}, "density": {"method": "The volume that VASP's r²SCAN+rVV10 gave after the learned potential's quench.", "known_error": "It was 4% from the measured density (root mean square) in 45 oxide glasses and dense films.", "g_per_cm3": 4.81}, "thermal_conductivity": {"method": "Calculated by the harmonic theory of Allen and Feldman, in r²SCAN+rVV10 without spin, by our plane-wave PAW DFT code. That relaxed the cell's atoms again at its volume, to 0.003 eV/Å, and found its force constants by perturbation theory, at 500 eV and Γ. They were interpolated to 4×4×4 wavevectors, with the long-ranged forces of the Born charges. A mode's diffusivity sums its couplings to the others by the heat flux, and we gave that sum's delta function a Gaussian's standard deviation of 1.2 meV, which is four spacings of the lower half of the modes. The modes have Bose–Einstein statistics, and the structure is frozen at every temperature. Anharmonicity, the long free paths of sound waves, any electrons' heat and a film's interfaces are left out.", "known_error": "It usually reads low, and it failed its check on films. For about 55 bulk oxide glasses at room temperature, it gave a median 0.8 of the measured value, and 0.65 to 1.1 for eight in ten. About a quarter of those were measured as diffusivities, which we multiplied by our own heat capacities. For 19 oxide and nitride films the median was 0.8 too, but that range was 0.5 to 1.6, and it predicted the changes between one laboratory's films no better than assuming none. In–Zn and In–Ga–Zn oxides read 0.45 to 0.75, and no oxide of Hf or Zr could be checked. Other temperatures are nearly unchecked, and the cold values can be much lower still, as Si₃N₄'s was at 100 K.", "at_300_k_w_per_m_k": 0.976, "along_x_y_and_z_at_300_k_w_per_m_k": [1.01, 0.987, 0.929], "by_temperature_w_per_m_k": {"100 K": 0.473, "150 K": 0.671, "200 K": 0.81, "250 K": 0.907, "300 K": 0.976, "400 K": 1.06, "500 K": 1.11, "600 K": 1.14}}, "dielectric_response": {"method": "Perturbation theory in r²SCAN+rVV10 by our DFT code, on a shifted 2×2×2 mesh, with the ions' part from the harmonic modes at Γ. One soft mode can dominate that part in a cell.", "known_error": "These weren't themselves checked against measurements. In 356 oxide cells both constants were a median 2% above those of a method in VASP, whose static constant erred by about 25% against measured oxides. That one was 1.6 to 1.8 times too high for five of nine films with much La or Zr, and only 0.4 to 0.6 of the four highest measured constants, those of Nb₂O₅, SrTa₂O₆, LaLuO₃ and a bismuth borate.", "electronic_dielectric_constant": 4.15, "static_dielectric_constant": 18.2, "mean_born_charges_e": {"O": -2.34, "Si": 3.52, "Zr": 5.11}}, "run_times": ["r²SCAN+rVV10 relaxation, perturbation theory with a field and Allen–Feldman sums in our DFT code (99 atoms): 479 s on 16 vCPUs (AMD EPYC)."]}